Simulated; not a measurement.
{"series": "Splitting the dimer of GaZ3, in the gas", "what_changes": "the ligand Z", "about": "These values are gathered from the members' own records, and the series may have further members that aren't given here. A pair of members is compared in the methods that have both. The methods disagree on it if two put it in opposite orders, each by more than any stated margin, and it's otherwise too close to tell if one is within that margin. Signs are counted likewise. A percentage is null where the mean size is within the margin. Agreement between methods doesn't show that they're right.", "quantities": [{"quantity": "the reaction's enthalpy at 298 K, in kJ/mol", "methods_and_checks": ["Single points, in Gaussian bases, on PBE0-D3(BJ) structures, with shared vibrational and spin–orbit terms. CCSD(T) is in a triple-zeta basis, with MP2's correction to quadruple zeta. A member may never have been made. The check that follows covers only the members that are marked as within it. On 20 measured enthalpies of splitting dimers (halides of Li, Na, K, Al, Ga, In, Sn and Fe, and Al2Me6), ωB97M-V is off by a mean of 5 kJ/mol (3.1%), and passes the marks that were set beforehand."], "members": [{"member": "GaH3 (Z = H)", "note": "The dimer is bridged by 2 H.", "ωB97M-V": 97.5, "PBE0-D3(BJ)": 111.3, "r²SCAN-D4": 118.5, "ωB97M(2)": 104.2, "CCSD(T)": 107.3}, {"member": "GaMe3 (Z = Me)", "note": "It's within the check. The dimer is bridged by 2 Me.", "ωB97M-V": 23.0, "PBE0-D3(BJ)": 27.3, "r²SCAN-D4": 33.3, "ωB97M(2)": 24.3, "CCSD(T)": 28.2}, {"member": "GaEt3 (Z = Et)", "note": "It's within the check. The lowest dimer found is only partly bridged, by contacts that are longer than usual bonds.", "ωB97M-V": 28.1, "PBE0-D3(BJ)": 25.8, "r²SCAN-D4": 29.6, "ωB97M(2)": 25.7, "CCSD(T)": 29.0}, {"member": "Ga(nPr)3 (Z = nPr, propyl)", "note": "It's within the check. The dimer is bridged by 2 nPr.", "ωB97M-V": 14.9, "PBE0-D3(BJ)": 21.9, "r²SCAN-D4": 24.4, "ωB97M(2)": 19.7}, {"member": "Ga(iPr)3 (Z = iPr, isopropyl)", "note": "It's within the check. The lowest dimer found is a loose pair, with no bonded bridge.", "ωB97M-V": 34.8, "PBE0-D3(BJ)": 32.4, "r²SCAN-D4": 30.1, "ωB97M(2)": 30.1}, {"member": "Ga(iBu)3 (Z = iBu, isobutyl)", "note": "It's within the check. The lowest dimer found is a loose pair, with no bonded bridge.", "ωB97M-V": 32.2, "PBE0-D3(BJ)": 30.6, "r²SCAN-D4": 27.5, "ωB97M(2)": 27.5}, {"member": "Ga(tBu)3 (Z = tBu, tert-butyl)", "note": "It's within the check. The lowest dimer found is a loose pair, with no bonded bridge.", "ωB97M-V": 40.9, "PBE0-D3(BJ)": 37.1, "r²SCAN-D4": 36.3, "ωB97M(2)": 34.9}, {"member": "Ga(CF3)3 (Z = CF3, trifluoromethyl)", "note": "It's within the check. No ligand's usual donor atom bridges the dimer, which other contacts hold together.", "ωB97M-V": 89.2, "PBE0-D3(BJ)": 67.3, "r²SCAN-D4": 92.0, "ωB97M(2)": 89.7}, {"member": "Ga(vinyl)3 (Z = vinyl, vinyl)", "note": "The lowest dimer found is only partly bridged, by contacts that are longer than usual bonds.", "ωB97M-V": 62.0, "PBE0-D3(BJ)": 64.8, "r²SCAN-D4": 64.3, "ωB97M(2)": 61.7, "CCSD(T)": 61.5}, {"member": "GaPh3 (Z = Ph)", "note": "The lowest dimer found is a loose pair, with no bonded bridge.", "ωB97M-V": 69.1, "PBE0-D3(BJ)": 66.7, "r²SCAN-D4": 61.4, "ωB97M(2)": 66.1}, {"member": "Ga(SiH3)3 (Z = SiH3, silyl)", "note": "The dimer is bridged by 2 SiH3.", "ωB97M-V": 89.6, "PBE0-D3(BJ)": 110.2, "r²SCAN-D4": 109.4, "ωB97M(2)": 91.8, "CCSD(T)": 94.2}, {"member": "GaF3 (Z = F)", "note": "It's within the check. The dimer is bridged by 2 F.", "ωB97M-V": 168.2, "PBE0-D3(BJ)": 160.0, "r²SCAN-D4": 175.0, "ωB97M(2)": 167.3, "CCSD(T)": 173.2}, {"member": "GaBr3 (Z = Br)", "note": "It's within the check. The dimer is bridged by 2 Br.", "ωB97M-V": 81.8, "PBE0-D3(BJ)": 87.4, "r²SCAN-D4": 83.6, "ωB97M(2)": 84.2, "CCSD(T)": 85.5}, {"member": "GaI3 (Z = I)", "note": "It's within the check. The dimer is bridged by 2 I.", "ωB97M-V": 71.8, "PBE0-D3(BJ)": 81.9, "r²SCAN-D4": 68.4, "ωB97M(2)": 74.1, "CCSD(T)": 75.3}, {"member": "Ga(NCO)3 (Z = NCO, isocyanato)", "note": "The dimer is bridged by 2 NCO.", "ωB97M-V": 151.4, "PBE0-D3(BJ)": 149.8, "r²SCAN-D4": 154.2, "ωB97M(2)": 158.7, "CCSD(T)": 160.3}, {"member": "Ga(NH2)3 (Z = NH2, amido)", "note": "The dimer is bridged by 2 NH2.", "ωB97M-V": 156.4, "PBE0-D3(BJ)": 159.7, "r²SCAN-D4": 163.3, "ωB97M(2)": 160.6, "CCSD(T)": 164.2}, {"member": "Ga(NHMe)3 (Z = NHMe, methylamido)", "note": "The dimer is bridged by 2 NHMe.", "ωB97M-V": 165.8, "PBE0-D3(BJ)": 165.6, "r²SCAN-D4": 167.4, "ωB97M(2)": 167.3, "CCSD(T)": 172.6}, {"member": "Ga(NHtBu)3 (Z = NHtBu, tert-butylamido)", "note": "The dimer is bridged by 2 NHtBu.", "ωB97M-V": 171.7, "PBE0-D3(BJ)": 168.1, "r²SCAN-D4": 163.4, "ωB97M(2)": 163.1}, {"member": "Ga(NMe2)3 (Z = NMe2, dimethylamido)", "note": "The dimer is bridged by 2 NMe2.", "ωB97M-V": 164.9, "PBE0-D3(BJ)": 156.6, "r²SCAN-D4": 155.4, "ωB97M(2)": 164.5}, {"member": "Ga(NEtMe)3 (Z = NEtMe, ethylmethylamido)", "note": "The dimer is bridged by 2 NEtMe.", "ωB97M-V": 176.7, "PBE0-D3(BJ)": 164.4, "r²SCAN-D4": 163.8, "ωB97M(2)": 172.7}, {"member": "Ga(NEt2)3 (Z = NEt2, diethylamido)", "note": "The dimer is bridged by 2 NEt2.", "ωB97M-V": 159.9, "PBE0-D3(BJ)": 144.6, "r²SCAN-D4": 140.1, "ωB97M(2)": 153.7}, {"member": "Ga(OH)3 (Z = OH, hydroxo)", "note": "The dimer is bridged by 2 OH.", "ωB97M-V": 178.9, "PBE0-D3(BJ)": 173.2, "r²SCAN-D4": 181.2, "ωB97M(2)": 177.7, "CCSD(T)": 182.8}, {"member": "Ga(OMe)3 (Z = OMe, methoxo)", "note": "The dimer is bridged by 2 OMe.", "ωB97M-V": 206.2, "PBE0-D3(BJ)": 197.9, "r²SCAN-D4": 204.1, "ωB97M(2)": 204.0, "CCSD(T)": 210.4}, {"member": "Ga(OEt)3 (Z = OEt, ethoxo)", "note": "The dimer is bridged by 2 OEt.", "ωB97M-V": 212.3, "PBE0-D3(BJ)": 203.5, "r²SCAN-D4": 207.3, "ωB97M(2)": 208.2}, {"member": "Ga(OtBu)3 (Z = OtBu, tert-butoxo)", "note": "The dimer is bridged by 2 OtBu.", "ωB97M-V": 211.8, "PBE0-D3(BJ)": 196.4, "r²SCAN-D4": 193.8, "ωB97M(2)": 196.2}, {"member": "Ga(OSiMe3)3 (Z = OSiMe3, trimethylsiloxo)", "note": "The dimer is bridged by 2 OSiMe3.", "ωB97M-V": 245.9, "PBE0-D3(BJ)": 246.0, "r²SCAN-D4": 238.5, "ωB97M(2)": 234.2}, {"member": "Ga(SH)3 (Z = SH, sulfanyl)", "note": "The dimer is bridged by 2 SH.", "ωB97M-V": 88.3, "PBE0-D3(BJ)": 100.2, "r²SCAN-D4": 91.0, "ωB97M(2)": 90.6, "CCSD(T)": 89.3}, {"member": "Ga(SMe)3 (Z = SMe, methanethiolato)", "note": "The dimer is bridged by 2 SMe.", "ωB97M-V": 118.8, "PBE0-D3(BJ)": 133.2, "r²SCAN-D4": 116.9, "ωB97M(2)": 121.5, "CCSD(T)": 121.1}], "agreement": {"margin": 4.0, "all methods": {"on_each_member's_sign": {"agree": 28, "disagree": 0}, "on_each_pair's_order": {"agree": 336, "disagree": 10, "too_close_to_tell": 32}}, "PBE0-D3(BJ) against ωB97M-V": {"on_each_member's_sign": {"agree": 28, "disagree": 0}, "on_each_pair's_order": {"agree": 350, "disagree": 3, "too_close_to_tell": 25}, "mean_difference": -1.01, "mean_absolute_difference_as_percent_of_the_mean_size": 6.5, "mean_absolute_difference_in_changes_between_members_as_percent_of_their_mean_size": 14.4}, "r²SCAN-D4 against ωB97M-V": {"on_each_member's_sign": {"agree": 28, "disagree": 0}, "on_each_pair's_order": {"agree": 346, "disagree": 5, "too_close_to_tell": 27}, "mean_difference": -0.639, "mean_absolute_difference_as_percent_of_the_mean_size": 6.1, "mean_absolute_difference_in_changes_between_members_as_percent_of_their_mean_size": 13.5}, "ωB97M(2) against ωB97M-V": {"on_each_member's_sign": {"agree": 28, "disagree": 0}, "on_each_pair's_order": {"agree": 356, "disagree": 3, "too_close_to_tell": 19}, "mean_difference": -1.35, "mean_absolute_difference_as_percent_of_the_mean_size": 3.4, "mean_absolute_difference_in_changes_between_members_as_percent_of_their_mean_size": 7.5}, "CCSD(T) against ωB97M-V": {"on_each_member's_sign": {"agree": 15, "disagree": 0}, "on_each_pair's_order": {"agree": 100, "disagree": 0, "too_close_to_tell": 5}, "mean_difference": 4.47, "mean_absolute_difference_as_percent_of_the_mean_size": 4.0, "mean_absolute_difference_in_changes_between_members_as_percent_of_their_mean_size": 5.2}}}]}